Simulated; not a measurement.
{"formula": "KNaPaTe3", "space_group": "P2_1/m", "property": "relaxed structure and formation energy", "method": {"name": "r²SCAN+rVV10", "program": "dft", "known_error": "On compounds of Pa to Cm in our tests, with or without rVV10, it missed over 50 measured formation enthalpies by 0.07 to 0.08 eV per atom and 147 volumes by 2.2% on average. Its competing phases and elements may have used any of our builds. Put on one zero, their energies agreed within 0.13 meV per atom in nine of ten, but about one magnetic run in fifty ended in another state."}, "notes": ["A learned potential took the relaxation's first steps, and DFT finished it. No distortion of lower symmetry was looked for, except any that an order of spins or orbitals brings, so the crystal may be unstable against one.", "The values with spin–orbit coupling rest on a further run, with no atom moved and the spins started along c. All the others leave it out. With Pa to Cm we haven't tested the coupling's effect on the formation energy against measurement, and it can differ much between functionals and between programs.", "The hull is built from a list of measured and predicted phases of these elements, in the same method. Most of those were relaxed by a learned potential and then loosely by DFT, which in a few left the potential's cell as it was.", "In our tests the cohesive energies of Th to Cm missed by up to 1 eV per atom.", "A label such as Te1 counts that element's sites, in the structure's order.", "The formation energy is relative to bcc K, bcc Na, tetragonal Pa and trigonal Te.", "Our list of phases has no other structure of this formula, so none was compared.", "Few compounds of Pa have been made, so a missing competing phase is likelier than usual.", "A partly filled 5f shell has several states in r²SCAN, and a calculation can end in one that is up to 0.1 eV per atom above the lowest, with another gap and another ranking of the magnetic orders.", "The moments on protactinium are the spins alone, without the orbital moment, which opposes the spin and is usually as large or larger. The real moments on protactinium, and their order, may be quite different, or they may vanish.", "Protactinium has no stable isotope, so this crystal is radioactive.", "Its gap is called direct or indirect in the zone of the magnetic cell, which is twice as large as the crystal's primitive cell and folds its bands.", "With moments on an open 5f shell, the gap in r²SCAN+rVV10 was typically one to two thirds of HSE06's in our tests, both without spin–orbit coupling, which may narrow them.", "With spin–orbit coupling a gap in r²SCAN+rVV10 is usually too narrow, so it needn't be nearer the real one than the gap without.", "r²SCAN+rVV10 can choose the wrong magnetic order, or give one to a crystal that really has none."], "caution": "Some of these results are doubtful; see the notes after them.", "structure": {"cell": {"a": 8.412, "b": 4.567, "c": 10.953, "beta": 92.67}, "sites": [["K", "2e", 0.0796, 0.25, 0.1649], ["Na", "2e", 0.7659, 0.25, 0.5048], ["Pa", "2e", 0.4111, 0.25, 0.8138], ["Te", "2e", 0.1092, 0.25, 0.6649], ["Te", "2e", 0.4353, 0.25, 0.3289], ["Te", "2e", 0.7064, 0.25, 0.0105]], "relaxed_in": "r²SCAN+rVV10", "before_relaxation": {"source": "a calculated one from the Alexandria database", "space_group": "P2_1/m", "cell": {"a": 8.582, "b": 4.523, "c": 11.089, "beta": 93.63}, "sites": [["K", "2e", 0.0788, 0.25, 0.1654], ["Na", "2e", 0.7611, 0.25, 0.5044], ["Pa", "2e", 0.413, 0.25, 0.8193], ["Te", "2e", 0.1163, 0.25, 0.6673], ["Te", "2e", 0.4372, 0.25, 0.3237], ["Te", "2e", 0.7042, 0.25, 0.0109]]}}, "values": {"formation_energy_eV_per_atom": -1.179, "energy_above_hull_meV_per_atom": 45, "cohesive_energy_eV_per_atom": 3.92, "band_gap_eV": 0.77, "gap_is_direct": true, "least_direct_gap_eV": 0.77, "density_g_per_cm3": 5.34, "volume_Å3_per_atom": 35.03, "magnetic_order": "antiferromagnetic", "kind_of_order_is_decided_in_this_method": true, "net_moment_μB_per_formula_unit": 0.0, "formation_energy_with_spin_orbit_eV_per_atom": -1.173, "band_gap_with_spin_orbit_eV": 0.61, "dimensions_of_bonding": 3, "is_polar": false, "nearest_neighbours_Å": {"Pa–Te": 2.95, "Na–Te": 3.16, "K–Te": 3.39}, "neighbours": {"K": "6 Te at 3.39 to 3.53 Å [KTe₆ octahedron, angles 80 to 102°]", "Na": "6 Te (2 at 3.16, 2 at 3.31 and 2 at 3.42 Å) [NaTe₆ octahedron, angles 84 to 99°]", "Pa": "6 Te at 2.95 to 3.21 Å [PaTe₆ octahedron, angles 81 to 96°]", "Te1": "1 Pa at 2.95 Å, 3 Na (2 at 3.16 and 1 at 3.31 Å) and 2 K at 3.39 Å", "Te2": "2 Pa at 3.08 Å, 3 Na (1 at 3.31 and 2 at 3.42 Å) and 1 K at 3.42 Å", "Te3": "3 Pa (2 at 3.17 and 1 at 3.21 Å) and 3 K (1 at 3.50 and 2 at 3.53 Å)"}, "lowest_mixture_of_other_formulas": [{"formula": "K3NaPa2Te6", "space_group": "C2/m", "share_of_atoms": 0.667, "formation_energy_eV_per_atom": -1.253, "structure_is_from": "Alexandria"}, {"formula": "Na2PaTe3", "space_group": "C2/m", "share_of_atoms": 0.333, "formation_energy_eV_per_atom": -1.164, "structure_is_from": "Alexandria"}], "energy_above_that_mixture_meV_per_atom": 45}, "notes_on_the_results": {"notes": ["Through its 6 Te, Na shares edges with 6 Na and 3 Pa, and corners with 3 Pa. Through its 6 Te, Pa shares edges with 3 Na and 4 Pa, and corners with 3 Na. That count leaves out K.", "Spin–orbit coupling changes the gap by at most a third, and on average narrows the direct gaps by under a third of the least one, so the bands are taken not to be inverted by it. Its band edges weren't searched for again with spin–orbit coupling, so its gap with that may be too wide."]}, "run_times": {"relaxation_and_ground_state": ["The learned potential PET-MAD, first guess at the structure, which DFT may not use (12 atoms): 12 s on 4 vCPUs (AMD EPYC).", "r²SCAN+rVV10 single point (12 atoms, 24 k-points, spin-polarised): 28 s on 4 vCPUs (Intel Xeon).", "r²SCAN+rVV10 single point, 10 runs: from 10 s (12 atoms, 96 k-points, light settings) to 61 s (24 atoms, 48 k-points, spin-polarised, light settings) on 16 vCPUs (Intel Xeon), summing to 5.4 min.", "r²SCAN+rVV10 relaxation, 4 runs (spin-polarised): from 48 s (12 atoms, 100 k-points, 6 steps) to 83 s (24 atoms, 24 k-points, 7 steps) on 16 vCPUs, summing to 4.3 min.", "r²SCAN+rVV10 single point, 4 runs (spin-polarised, light settings): from 21 s (12 atoms, 96 k-points) to 95 s (24 atoms, 48 k-points) on 16 vCPUs, summing to 3.8 min.", "r²SCAN+rVV10 single point with band energies, 3 runs (24 atoms, spin-polarised): from 54 s (16 k-points, bands at 12 k-points) to 3.3 min (48 k-points, bands at 106 k-points) on 16 vCPUs (Intel Xeon), summing to 5.7 min.", "r²SCAN+rVV10+SOC single point with band energies (24 atoms, 16 k-points, bands at 12 k-points): 2.2 min on 16 vCPUs (Intel Xeon).", "Together these used 5.8 vCPU-hours."]}}